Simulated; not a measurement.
{"formula": "BaIr2GaSi", "space_group": "P4/nmm", "property": "optical response and colour of a metal", "method": {"name": "r²SCAN", "program": "dft", "known_error": "In our tests on 21 metals, its reflectance near 633 nm missed the measured one by 4 percentage points in the median, but by 19 to 28 in copper, TiN and AuAl₂, and in an earlier test by 38 in VN."}, "notes": ["The spectrum is that of independent particles, without local fields or spin–orbit coupling. The free electrons' damping isn't calculated, but taken as 0.1 eV. The transitions between bands are smeared by 0.1 eV, and their lifetimes, which would smooth peaks and dips, are left out.", "A reflectance is a flat surface's at normal incidence, and the colour is that of its mirror reflection in daylight. They and ε are means over polarisations. The film is free-standing and has that mean ε, and the sunlight is AM1.5G. The sphere is far smaller than the wavelength, and a value for a range is a mean over photon energy.", "The lowest plasmon is taken as the first energy at which ε₁ rises through zero with an ε₂ under 2, or under 5 if that zero is sharp. The strongest peak of energy loss can lie far higher. Over 8 eV ε₁ often grazes zero, so the plasmon can be many eV wide, and another zero could have counted. Its energy hasn't been tested against measurement."], "structure": {"origin_choice": 2, "cell": {"a": 4.255, "c": 10.585}, "sites": [["Ba", "2c", 0.25, 0.25, 0.2518], ["Ir", "2a", 0.75, 0.25, 0], ["Ir", "2c", 0.25, 0.25, 0.6383], ["Ga", "2b", 0.75, 0.25, 0.5], ["Si", "2c", 0.25, 0.25, 0.8859]], "relaxed_in": "r²SCAN", "starting_structure": "a guess, made by putting other elements into a known structure and scaling its cell"}, "values": {"unscreened_plasma_energy_of_free_electrons_eV": 3.7, "least_unscreened_plasma_energy_over_polarisations_eV": 3.45, "polarisation_of_plasmon_and_onset": "none, as they are those of the mean ε", "lowest_plasmon_eV": 12.81, "interband_onset_eV": null, "reflectance_percent": {"450 nm": 50, "550 nm": 49, "633 nm": 50, "650 nm": 51}, "permittivity_at_633_nm": {"ε1": 2.7, "ε2": 17}, "interband_ε2": {"0.5 eV": 43, "0.75 eV": 46, "1 eV": 27, "1.25 eV": 21, "1.5 eV": 22, "2 eV": 17, "3 eV": 14, "5 eV": 6.1}, "colour_CIELAB": {"L*": 76, "a*": 2, "b*": 0, "C*": 2}, "sunlight_absorbed_by_an_opaque_piece_percent": 45, "daylight_through_a_10_nm_film_percent": 26, "width_of_hyperbolic_range_eV": 0.0, "absorption_of_a_small_sphere_in_water_um2_per_um3": {"400 to 700 nm": 16, "700 to 1350 nm": 5.5}, "mean_interband_ε2_from_800_to_2500_nm": 32}, "ground_state": {"method": "r²SCAN", "program": "dft", "energy_above_hull_meV_per_atom": 115, "magnetic_order": "none"}, "notes_on_the_results": {"notes": ["The free electrons' plasma energy is 3.70 eV (3.8 across c and 3.4 along c). The mean ε₁ first rises through zero at 1.20 eV, but with an ε₂ of 22 that is too damped to count as a plasmon. The lowest zero that is sharp, or has little loss, is the plasmon at 12.81 eV.", "Up to 8 eV, the mean ε₂ of the transitions between bands has a local peak of 50 at 0.6 eV. It is already over 1 at 0.3 eV, the lowest energy that is looked at, so no onset is given. A clear window, in which it stays under 1 just above the plasmon, is looked for only where the plasmon lies under 5 eV.", "At 633 nm, by axis, ε is 6.4 + 18i across c and −4.6 + 13i along c. Depending on the polarisation, it reflects 48% across c and 55% along c, a contrast of 7 points.", "The absorption of a small sphere of it in water has no strong, clear peak between 0.5 and 5 eV, but rises to 60 μm² per μm³ by 5 eV. The sphere's plasmon needs ε₁ near −3.5 and a small ε₂.", "From 0.75 eV to 2.35 eV, ε₁ is negative for one polarisation and positive for another, and that is the widest of several such stretches. But to count as hyperbolic it has to be larger in size than ε₂ in both, and no such range is 0.05 eV wide. Within that stretch it comes nearest at 1.36 eV, where ε is 11 + 22i across c and −10 + 20i along c."]}, "run_times": {"this_property": ["r²SCAN single point with independent-particle optics (10 atoms, 294 k-points, 147-point k-mesh for the optics, 150 bands, k·p interpolation between the k-points): 66 s on 4 vCPUs (AMD EPYC)."]}}